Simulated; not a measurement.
{"formula": "K2Pd3NpS6", "space_group": "Fmmm", "property": "relaxed structure and formation energy", "method": {"name": "r²SCAN", "program": "dft", "known_error": "On compounds of Pa to Cm in our tests, with or without rVV10, it missed over 50 measured formation enthalpies by 0.07 to 0.08 eV per atom and 147 volumes by 2.2% on average."}, "notes": ["A learned potential took the relaxation's first steps, and DFT finished it. No distortion of lower symmetry was looked for, except any that an order of spins or orbitals brings, so the crystal may be unstable against one.", "The values with spin–orbit coupling rest on a further run, with no atom moved and the spins started along c. All the others leave it out. With Pa to Cm we haven't tested the coupling's effect on the formation energy against measurement, and it can differ much between functionals and between programs.", "The hull is built from a list of measured and predicted phases of these elements, in the same method. Most of those were relaxed by a learned potential and then loosely by DFT, which in a few left the potential's cell as it was.", "In our tests the cohesive energies of 22 transition metals missed by 0.4 eV per atom on average, and a compound carries its elements' errors in proportion.", "In our tests the cohesive energies of Th to Cm missed by up to 1 eV per atom.", "A label such as K1 counts that element's sites, in the structure's order.", "The formation energy is relative to bcc K, fcc Pd (ferromagnetic in r²SCAN, unlike the real metal; the moments lower that metal by about 10 meV per Pd atom), α-Np and orthorhombic S₈.", "Our list of phases has no other structure of this formula, so none was compared.", "A partly filled 5f shell has several states in r²SCAN, and a calculation can end in one that is up to 0.1 eV per atom above the lowest, with another gap and another ranking of the magnetic orders.", "The moments on neptunium are the spins alone, without the orbital moment, which opposes the spin and is usually as large or larger. The real moments on neptunium, and their order, may be quite different, or they may vanish.", "Neptunium has no stable isotope, so this crystal is radioactive.", "r²SCAN can choose the wrong magnetic order, or give one to a crystal that really has none."], "values": {"formation_energy_eV_per_atom": -1.134, "energy_above_hull_meV_per_atom": 0, "cohesive_energy_eV_per_atom": 4.14, "band_gap_eV": 0.93, "gap_is_direct": true, "least_direct_gap_eV": 0.93, "density_g_per_cm3": 4.75, "volume_Å3_per_atom": 24.09, "magnetic_order": "antiferromagnetic", "kind_of_order_is_decided_in_this_method": true, "net_moment_μB_per_formula_unit": 0.0, "formation_energy_with_spin_orbit_eV_per_atom": -1.132, "band_gap_with_spin_orbit_eV": 0.87, "dimensions_of_bonding": 3, "is_polar": false, "nearest_neighbours_Å": {"Pd–S": 2.35, "Np–S": 2.71, "K–S": 3.21}, "neighbours": {"K1": "8 S (4 at 3.21 and 4 at 3.22 Å)", "K2": "10 S (2 at 3.54, 4 at 3.56 and 4 at 3.72 Å)", "Pd1": "4 S at 2.35 Å, 3 Pd (2 at 3.08 and 1 at 3.35 Å) and 2 Np at 3.34 Å [PdS₄ square, angles 87 to 93°]", "Pd2": "4 S (2 at 2.36 and 2 at 2.37 Å), 2 Pd at 3.08 and 3.15 Å and 2 Np at 3.28 and 3.30 Å [PdS₄ square, angles 86 to 93°]", "Np": "6 S (4 at 2.71 and 2 at 2.75 Å) and 6 Pd (2 at 3.28, 2 at 3.30 and 2 at 3.34 Å) [NpS₆ trigonal prism]", "S1 and S2": "2 Pd at 2.35 to 2.37 Å (82 to 83° apart), 1 Np at 2.71 to 2.75 Å and 3 K at 3.21 to 3.72 Å"}, "shortest_distances_of_other_pairs_Å": {"K–Pd": 3.97}, "lowest_mixture_of_other_formulas": [{"formula": "PdS", "space_group": "P4_2/m", "share_of_atoms": 0.5, "formation_energy_eV_per_atom": -0.467, "structure_is_from": "the Materials Project"}, {"formula": "K2NpS3", "space_group": "C2/m", "share_of_atoms": 0.5, "formation_energy_eV_per_atom": -1.793, "structure_is_from": "Alexandria"}], "energy_above_that_mixture_meV_per_atom": -4}, "structure": {"cell": {"a": 9.733, "b": 14.165, "c": 16.772}, "sites": [["K", "8f", 0.25, 0.25, 0.25], ["K", "8h", 0, 0.2071, 0], ["Pd", "8g", 0.3281, 0, 0], ["Pd", "16n", 0.1619, 0, 0.1562], ["Np", "8i", 0, 0, 0.3277], ["S", "16m", 0, 0.1155, 0.1961], ["S", "32p", 0.1881, 0.1136, 0.3986]], "relaxed_in": "r²SCAN", "before_relaxation": {"source": "a guess, made by putting other elements into another crystal's structure, and relaxing or resizing it with learned potentials", "space_group": "Fmmm", "cell": {"a": 9.757, "b": 14.383, "c": 16.776}, "sites": [["K", "8f", 0.25, 0.25, 0.25], ["K", "8h", 0, 0.2038, 0], ["Pd", "8g", 0.3227, 0, 0], ["Pd", "16n", 0.1602, 0, 0.1567], ["Np", "8i", 0, 0, 0.3313], ["S", "16m", 0, 0.1123, 0.1991], ["S", "32p", 0.1915, 0.1125, 0.3987]]}}, "notes_on_the_results": {"notes": ["Through its 4 S, each Pd shares edges with 2 Pd and 2 Np. Through its 6 S, Np shares edges with 6 Pd. That count leaves out K.", "The relaxed crystal is itself among the listed phases, one built by analogy with a form of K₂Pd₃US₆.", "The band gap is direct, at the zone-boundary point k = (0, 0, 1). r²SCAN puts the filled 5f levels of neptunium too high and the empty ones too low, so the real gap may be much wider than r²SCAN's. Here k is in the reciprocal axes of the conventional cell."]}, "run_times": {"relaxation_and_ground_state": ["The learned potential PET-OMat, first guess at the structure, which DFT may not use (24 atoms): 15 s on 4 vCPUs (Intel Xeon).", "r²SCAN single point, 4 runs (24 atoms, 3×3×3 k-mesh): from 42 s (light settings) to 2.1 min (spin-polarised, light settings) on 4 vCPUs (Intel Xeon), summing to 6.3 min.", "r²SCAN single point, 12 runs (spin-polarised): from 14 s (24 atoms, 32 k-points, light settings) to 2.4 min (48 atoms, 16 k-points, light settings) on 16 vCPUs, summing to 12 min.", "r²SCAN relaxation, 3 runs (24 atoms, spin-polarised): from 2.9 min (72 k-points, 2 steps) to 5.1 min (32 k-points, 13 steps) on 16 vCPUs (Intel Xeon), summing to 11 min.", "r²SCAN single point with band energies, 3 runs (24 atoms, spin-polarised): from 78 s (72 k-points, bands at 54 k-points) to 3.2 min (72 k-points, bands at 26 k-points) on 16 vCPUs, summing to 6.0 min.", "r²SCAN+SOC single point with band energies (24 atoms, 3×3×3 k-mesh, bands at 10 k-points): 6.0 min on 16 vCPUs (Intel Xeon).", "Together these used 9.8 vCPU-hours."]}}